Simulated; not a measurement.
{"formula": "C15H9F5N2O2SSe", "space_group": "P-1", "property": "orbital make-up of the electronic states", "method": {"name": "r²SCAN+rVV10, with Löwdin's projections of the states", "program": "our DFT code", "known_error": "In our tests on 61 crystals, our DFT code and VASP agreed within 0.05 eV on a centre and 1 point on a share nine times in ten, but another choice of orbitals often changes a share by 10 to 60% of itself, and typically moves a centre by 0.1 eV, or by 0.3 for an early metal's d and 0.7 for a metal's p."}, "notes": ["Our DFT code projects the states on free atoms' orbitals, made orthogonal by Löwdin's method, and our own script averages over energy, so counts and shares are approximate.", "A shell's centre is the mean energy of the middle 80% of its filled states, over all its element's atoms, and its marks are the means around their 10% and 90% points. Its count includes its share of the bonds, so a formally empty shell has one too.", "Energies are from the valence-band top, and states are counted down to −12 eV. A shell may have gaps between its marks, so its centre is a mean and needn't be a level. Weight in a distant band can pull a mark far out, and the centre too.", "The shares of the highest filled and the lowest empty state are means over any states that are degenerate with them. Those within 0.3 eV can differ, since a flatter band nearby can outweigh that state.", "The rest of the states lies in shells that aren't named, such as most elements' outer s, or in no orbital, as between the atoms.", "These states are calculated without spin–orbit coupling, which would split Se 4p."], "caution": "Some of these results are doubtful; see the notes after them.", "values": {"filled_shells": {"C 2p": {"electrons_per_atom": 2.8, "centre_eV": -5.07, "lower_mark_eV": -9.8, "upper_mark_eV": -1.4}, "H 1s": {"electrons_per_atom": 0.7, "centre_eV": -6.22, "lower_mark_eV": -10.2, "upper_mark_eV": -3.6}, "O 2p": {"electrons_per_atom": 4.4, "centre_eV": -3.93, "lower_mark_eV": -8.7, "upper_mark_eV": -1.7}, "N 2p": {"electrons_per_atom": 2.7, "centre_eV": -5.34, "lower_mark_eV": -9.0, "upper_mark_eV": -1.3}, "Se 4p": {"electrons_per_atom": 3.7, "centre_eV": -2.92, "lower_mark_eV": -6.7, "upper_mark_eV": -0.9}, "S 3p": {"electrons_per_atom": 1.3, "centre_eV": -10.6, "lower_mark_eV": -11.6, "upper_mark_eV": -7.0}, "F 2p": {"electrons_per_atom": 5.3, "centre_eV": -6.4, "lower_mark_eV": -9.9, "upper_mark_eV": -4.5}}, "shares_within_0.3_eV_of_the_valence_band_top_percent": {"C 2p": 83, "Se 4p": 14, "F 2p": 1, "the rest": 1}, "shares_within_0.3_eV_of_the_conduction_band_bottom_percent": {"O 2p": 41, "C 2p": 28, "N 2p": 26, "the rest": 3}, "shares_of_the_highest_filled_state_percent": {"C 2p": 82, "Se 4p": 15, "O 2p": 1, "F 2p": 1, "the rest": 1}, "shares_of_the_lowest_empty_state_percent": {"O 2p": 39, "C 2p": 31, "N 2p": 25, "the rest": 3}}, "structure": {"cell": {"a": 7.765, "b": 10.314, "c": 11.209, "alpha": 109.59, "beta": 108.15, "gamma": 100.92}, "sites": [["C", "2i", 0.0015, 0.3828, 0.3086], ["C", "2i", 0.0252, 0.8049, 0.6091], ["C", "2i", 0.0742, 0.3335, 0.41], ["C", "2i", 0.1652, 0.704, 0.8095], ["C", "2i", 0.1671, 0.9746, 0.1264], ["C", "2i", 0.1925, 0.8884, 0.7273], ["C", "2i", 0.1908, 0.9243, 0.2288], ["C", "2i", 0.2492, 0.4289, 0.5346], ["C", "2i", 0.2643, 0.8413, 0.8293], ["C", "2i", 0.274, 0.1158, 0.1616], ["C", "2i", 0.3215, 0.0114, 0.3645], ["C", "2i", 0.3369, 0.393, 0.6403], ["C", "2i", 0.4052, 0.2065, 0.2977], ["C", "2i", 0.4297, 0.1518, 0.3983], ["C", "2i", 0.4834, 0.6445, 0.6637], ["H", "2i", 0.0239, 0.1517, 0.4658], ["H", "2i", 0.0776, 0.4907, 0.3247], ["H", "2i", 0.07, 0.9047, 0.0201], ["H", "2i", 0.2208, 0.6642, 0.8863], ["H", "2i", 0.2589, 0.1543, 0.081], ["H", "2i", 0.2973, 0.2914, 0.6489], ["H", "2i", 0.3365, 0.9722, 0.444], ["H", "2i", 0.3959, 0.9084, 0.9194], ["H", "2i", 0.4682, 0.7782, 0.4964], ["O", "2i", 0.2523, 0.0614, 0.6443], ["O", "2i", 0.4412, 0.1077, 0.8526], ["N", "2i", 0.3027, 0.0291, 0.7429], ["N", "2i", 0.3327, 0.566, 0.5492], ["Se", "2i", 0.4506, 0.4544, 0.2223], ["S", "2i", 0.0475, 0.7424, 0.1849], ["F", "2i", 0.0308, 0.791, 0.3313], ["F", "2i", 0.0824, 0.4181, 0.8539], ["F", "2i", 0.0518, 0.6787, 0.0351], ["F", "2i", 0.149, 0.2273, 0.8808], ["F", "2i", 0.2324, 0.6993, 0.2473]], "relaxed_in": "r²SCAN+rVV10", "starting_structure": "a measured one from the Crystallography Open Database"}, "ground_state": {"method": "r²SCAN+rVV10", "program": "our DFT code", "energy_above_hull_meV_per_atom": 424, "magnetic_order": "none"}, "notes_on_the_results": {"notes": ["What a shell has below the lowest energy that is counted, as in the 2s bands of N, O and F, is left out, so its count can be short. That limit may run through a band here, so the marks and centres of H 1s and S 3p may depend on it.", "The remaining notes are on the crystal's structure and ground state.", "Its volume ends 6% smaller than in the measured structure from which it began. The calculation leaves out thermal and zero-point expansion.", "In our tests on crystals of molecules, so narrow a gap in r²SCAN+rVV10 was typically 25 to 40% narrower than HSE06's, which may itself be too narrow."]}, "run_times": {"this_property": ["Our DFT code, r²SCAN+rVV10 single point with density of states (70 atoms, 36 k-points, 288-point k-mesh for the density of states): 6.8 min on 16 vCPUs (Intel Xeon)."]}}